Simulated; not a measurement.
{"formula": "Mg8In3", "space_group": "C2/m", "property": "plasma frequency and Fermi velocity", "method": {"name": "r²SCAN", "program": "The DFT code and BoltzTraP2 26.3.1", "known_error": "In our tests on 28 metals, its plasma frequencies missed the measured ones by 13% in the median and were mostly too high, most of all in the magnets Fe and FeSn, at 1.7 and 2.6 times the measured."}, "notes": ["The sums over the Fermi surface are at 300 K, without spin–orbit coupling. The plasma frequency is Drude's, unscreened. All electrons are taken to have one mean free path λ, which isn't calculated. Correlations that make electrons heavier are left out."], "caution": "Some of these results are doubtful; see the notes after them.", "values": {"plasma_frequency_eV": 6.8, "rms_fermi_velocity_1e5_m_per_s": 10.2, "resistivity_times_mean_free_path_1e-16_ohm_m2": 11.5, "lowest_plasma_frequency_eV": 6.42, "highest_plasma_frequency_eV": 7.06, "resistivity_times_mean_free_path_along_best_axis_1e-16_ohm_m2": 10.7, "resistivity_times_mean_free_path_along_worst_axis_1e-16_ohm_m2": 12.4}, "structure": {"cell": {"a": 9.96, "b": 4.468, "c": 11.479, "beta": 105.03}, "sites": [["Mg", "4i", 0.1795, 0, 0.2712], ["Mg", "4i", 0.2745, 0, 0.9109], ["Mg", "4i", 0.3663, 0, 0.5461], ["Mg", "4i", 0.4535, 0, 0.1817], ["In", "2a", 0, 0, 0], ["In", "4i", 0.0971, 0, 0.6401]], "relaxed_in": "r²SCAN", "starting_structure": "a calculated one from the Alexandria database"}, "ground_state": {"method": "r²SCAN", "program": "dft", "energy_above_hull_meV_per_atom": 18, "magnetic_order": "none"}, "notes_on_the_results": {"notes": ["The plasma frequency is 7.06 eV along b, 6.91 at 12° from [101] and 6.42 at 4° from [10−1], with a root mean square of 6.80. On their own k-mesh, these sums have 0.38 states per eV and atom at the Fermi level.", "The resistivity times λ is 10.7 × 10⁻¹⁶ Ω m² along b, 11.4 at 10° from [101] and 12.4 along [10−1], with a harmonic mean of 11.5.", "A check of the slopes at some points suggests that the interpolation makes the plasma frequency about 3% too low."]}, "run_times": {"this_property": ["r²SCAN single point with band energies, 19 runs (11 atoms, 200 k-points): from 9 s (bands at 112 k-points) to 55 s (bands at 2,183 k-points) on 16 vCPUs (AMD EPYC), summing to 11 min.", "BoltzTraP2, band interpolation and Boltzmann transport, 4 runs (11 atoms): from 14 s (8 bands, 112 irreducible k-points) to 45 s (9 bands, 2,017 irreducible k-points) on 4 vCPUs (AMD EPYC), summing to 1.8 min.", "BoltzTraP2, band interpolation and Boltzmann transport, 2 runs (11 atoms, 9 bands): 80 s (5,317 irreducible k-points) and 14 min (15,284 irreducible k-points) on 32 vCPUs.", "Together these used 11 vCPU-hours."]}}